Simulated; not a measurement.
{"formula": "Li2AgBiCl6", "space_group": "R3", "property": "effective masses", "method": {"name": "r²SCAN without spin–orbit coupling or phonons, as the bare bands' conductivity masses, averaged over each edge's carriers at 300 K", "program": "The DFT code and BoltzTraP2 26.3.1"}, "notes": ["A carrier's mass is the harmonic mean over directions.", "The distance to the next band is the least at one k-point, among the states within 0.1 eV of the edge.", "Spin–orbit coupling on its heavy atoms can change the masses markedly.", "Coordinates of k are in the reciprocal axes of the conventional cell.", "The remaining notes are on the crystal's structure and ground state.", "r²SCAN puts Cu's and Ag's filled d levels too high, so such a compound's gap is typically 1 to 2 eV too narrow, and can close.", "With spin–orbit coupling a gap in r²SCAN is usually too narrow, so it needn't be nearer the real one than the gap without."], "caution": "Some of these results are doubtful; see the notes after them.", "values": {"electron_mass_mₑ": 0.94, "electron_masses_by_direction_mₑ": {"in the ab plane": 0.76, "along c": 1.8}, "electron_density_of_states_mass_mₑ": 0.95, "effective_density_of_conduction_states_at_300_K_per_cm3": 2.3e+19, "conduction_bottom_at": "zone-boundary point k = (0, 0, 1.5)", "distance_to_the_next_conduction_band_eV": 0.79, "hole_mass_mₑ": 4.4, "hole_masses_by_direction_mₑ": {"in the ab plane": 4.2, "along c": 4.7}, "hole_density_of_states_mass_mₑ": 8.5, "effective_density_of_valence_states_at_300_K_per_cm3": 6.2e+20, "valence_top_at": "zone-boundary point k = (0, 0.5, 1)", "distance_to_the_next_valence_band_eV": 0.12}, "structure": {"cell": {"a": 6.672, "c": 18.049}, "sites": [["Li", "3a", 0, 0, 0], ["Li", "3a", 0, 0, 0.486], ["Ag", "3a", 0, 0, 0.2015], ["Bi", "3a", 0, 0, 0.6869], ["Cl", "9b", 0.0087, 0.6329, 0.2562], ["Cl", "9b", 0.0126, 0.3723, 0.7561]], "relaxed_in": "r²SCAN", "starting_structure": "a calculated one from the Alexandria database"}, "ground_state": {"method": "r²SCAN", "program": "dft", "energy_above_hull_meV_per_atom": 2, "magnetic_order": "none"}, "notes_on_the_results": {"on_the_method": {"known_error": "We have no test on bands as narrow as its holes', whose masses depend strongly on the functional, and whose real carriers often hop as small polarons."}}, "run_times": {"this_property": ["r²SCAN single point with band energies, 2 runs (10 atoms, 50 k-points): 11 s (bands at 40 k-points) and 19 s (bands at 87 k-points) on 4 vCPUs (Intel Xeon).", "r²SCAN single point with band energies, 3 runs (10 atoms, 50 k-points): from 20 s (bands at 320 k-points) to 24 s (bands at 279 k-points) on 16 vCPUs (Intel Xeon), summing to 66 s.", "BoltzTraP2, band interpolation and Boltzmann transport (10 atoms, 3 bands, 366 irreducible k-points): 7 s on 4 vCPUs (Intel Xeon).", "Together these used 20 vCPU-minutes."]}}